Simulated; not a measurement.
{"formula": "Cs3Bi2ScS6", "space_group": "C2/m", "property": "orbital make-up of the electronic states", "method": {"name": "r²SCAN+rVV10, with Löwdin's projections of the states", "program": "our DFT code", "known_error": "In our tests on 61 crystals, our DFT code and VASP agreed within 0.05 eV on a centre and 1 point on a share nine times in ten, but another choice of orbitals often changes a share by 10 to 60% of itself, and typically moves a centre by 0.1 eV, or by 0.3 for an early metal's d and 0.7 for a metal's p."}, "notes": ["Our DFT code projects the states on free atoms' orbitals, made orthogonal by Löwdin's method, and our own script averages over energy, so counts and shares are approximate.", "A shell's centre is the mean energy of the middle 80% of its filled states, over all its element's atoms, and its marks are the means around their 10% and 90% points. Its count includes its share of the bonds, so a formally empty shell has one too.", "Energies are from the valence-band top, and states are counted down to −17 eV. A shell may have gaps between its marks, so its centre is a mean and needn't be a level. Weight in a distant band can pull a mark far out, and the centre too.", "The shares of the highest filled and the lowest empty state are means over any states that are degenerate with them. Those within 0.3 eV can differ, since a flatter band nearby can outweigh that state.", "The rest of the states lies in shells that aren't named, such as most elements' outer s, or in no orbital, as between the atoms. Most metals' empty p shells aren't projected on, so their neighbours' counts and shares take in part of that weight.", "The empty d shell of Cs isn't projected on, so the other atoms' shares take in part of that weight.", "The d shell of Sc is wide enough to take in part of the neighbours' states, so its weight in the filled states can be too high.", "These states are calculated without spin–orbit coupling, which would split Bi 6p and Cs 5p.", "The remaining notes are on the crystal's structure and ground state.", "Without spin–orbit coupling, the gap in r²SCAN+rVV10 of a compound of Pb, Bi or Po can be far wider than the real one, as it is in PbTe and Bi₂Te₃.", "With spin–orbit coupling a gap in r²SCAN+rVV10 is usually too narrow, so it needn't be nearer the real one than the gap without."], "structure": {"cell": {"a": 7.05, "b": 12.204, "c": 8.309, "beta": 106.43}, "sites": [["Cs", "2a", 0, 0, 0], ["Cs", "4g", 0, 0.3279, 0], ["Bi", "4h", 0, 0.1663, 0.5], ["Sc", "2d", 0, 0.5, 0.5], ["S", "4i", 0.2496, 0, 0.686], ["S", "8j", 0.2173, 0.3437, 0.6834]], "relaxed_in": "r²SCAN+rVV10", "starting_structure": "a calculated one from the Alexandria database"}, "values": {"filled_shells": {"Cs 5p": {"electrons_per_atom": 6.0, "centre_eV": -8.47, "lower_mark_eV": -9.1, "upper_mark_eV": -8.1}, "Bi 6s": {"electrons_per_atom": 2.0, "centre_eV": -9.66, "lower_mark_eV": -13.1, "upper_mark_eV": -2.5}, "Bi 6p": {"electrons_per_atom": 2.1, "centre_eV": null, "lower_mark_eV": null, "upper_mark_eV": -2.2}, "Sc 3d": {"electrons_per_atom": 1.5, "centre_eV": null, "lower_mark_eV": null, "upper_mark_eV": -0.8}, "S 3p": {"electrons_per_atom": 4.9, "centre_eV": -1.84, "lower_mark_eV": -3.9, "upper_mark_eV": -0.7}}, "shares_within_0.3_eV_of_the_valence_band_top_percent": {"S 3p": 82, "Bi 6s": 12, "Sc 3d": 2, "Bi 6p": 1, "the rest": 3}, "shares_within_0.3_eV_of_the_conduction_band_bottom_percent": {"Bi 6p": 60, "S 3p": 18, "Sc 3d": 2, "the rest": 19}, "shares_of_the_highest_filled_state_percent": {"S 3p": 84, "Bi 6s": 13, "the rest": 3}, "shares_of_the_lowest_empty_state_percent": {"Bi 6p": 61, "S 3p": 17, "the rest": 22}}, "ground_state": {"method": "r²SCAN+rVV10", "program": "our DFT code", "energy_above_hull_meV_per_atom": 3, "magnetic_order": "none"}, "notes_on_the_results": {"notes": ["Part of Bi 6p lies far down, among the s bands, which pull its lower mark down to −11.8 eV, and can pull its centre too, which comes out at −4.07 eV, so neither is given as a value.", "Part of Sc 3d lies far down, among the s bands, which pull its lower mark down to −8.9 eV, and can pull its centre too, which comes out at −2.30 eV, so neither is given as a value.", "The highest energy at which Cs 5p holds most of the states is −7.86 eV, and the next band begins 3.75 eV above that."]}, "run_times": {"this_property": ["Our DFT code, r²SCAN+rVV10 single point with density of states (12 atoms, 100 k-points, 700-point k-mesh for the density of states): 52 s on 16 vCPUs (Intel Xeon)."]}}